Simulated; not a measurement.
{"formula": "K2PbTeO6", "space_group": "R3", "property": "relaxed structure and formation energy", "method": {"name": "r²SCAN", "program": "dft", "known_error": "On oxides and halides in our tests, it missed measured formation enthalpies by 0.07 eV per atom and volumes by 1% on average. Its competing phases and elements may have used any of our builds. Put on one zero, their energies agreed within 0.13 meV per atom in nine of ten, but about one magnetic run in fifty ended in another state."}, "notes": ["A learned potential took the relaxation's first steps, and DFT finished it. No distortion of lower symmetry was looked for, except any that an order of spins or orbitals brings, so the crystal may be unstable against one.", "The values with spin–orbit coupling rest on a further run, with no atom moved. All the others leave it out. In our tests on four compounds of Pb, formation energies lay 0.12 eV per atom below measured enthalpies on average without the coupling, and 0.03 below with it.", "The hull is built from a list of measured and predicted phases of these elements, in the same method. Most of those were relaxed by a learned potential and then loosely by DFT, which in a few left the potential's cell as it was.", "Without spin–orbit coupling, which lowers free atoms of Tl, Pb, Bi and Po, the cohesive energy is too high.", "A label such as K1 counts that element's sites, in the structure's order.", "The formation energy is relative to bcc K, fcc Pb, trigonal Te and O₂ molecules.", "Our list of phases has no other structure of this formula, so none was compared.", "The gap in r²SCAN is typically 20 to 30% too narrow, by our tests."], "structure": {"cell": {"a": 5.579, "c": 18.052}, "sites": [["K", "3a", 0, 0, 0], ["K", "3a", 0, 0, 0.282], ["Pb", "3a", 0, 0, 0.4775], ["Te", "3a", 0, 0, 0.8014], ["O", "9b", 0.0711, 0.3735, 0.5344], ["O", "9b", 0.0793, 0.7227, 0.4072]], "relaxed_in": "r²SCAN", "before_relaxation": {"source": "a guess, made by putting other elements into another crystal's structure, and relaxing or resizing it with learned potentials", "space_group": "R3", "cell": {"a": 5.591, "c": 18.123}, "sites": [["K", "3a", 0, 0, 0], ["K", "3a", 0, 0, 0.282], ["Pb", "3a", 0, 0, 0.4775], ["Te", "3a", 0, 0, 0.8023], ["O", "9b", 0.0714, 0.3715, 0.5351], ["O", "9b", 0.0775, 0.7217, 0.4079]]}}, "values": {"formation_energy_eV_per_atom": -1.412, "energy_above_hull_meV_per_atom": 0, "cohesive_energy_eV_per_atom": 3.8, "band_gap_eV": 2.16, "gap_is_direct": false, "least_direct_gap_eV": 2.26, "density_g_per_cm3": 5.21, "volume_Å3_per_atom": 16.22, "magnetic_order": "none", "formation_energy_with_spin_orbit_eV_per_atom": -1.381, "band_gap_with_spin_orbit_eV": 2.17, "least_direct_gap_with_spin_orbit_eV": 2.26, "dimensions_of_bonding": 3, "is_polar": true, "nearest_neighbours_Å": {"Te–O": 1.94, "Pb–O": 2.17, "K–O": 2.6}, "neighbours": {"K1": "6 O (3 at 2.61 and 3 at 2.85 Å)", "K2": "6 O (3 at 2.60 and 3 at 2.90 Å) [KO₆ octahedron, uneven bonds, angles 66 to 104°]", "Pb": "6 O (3 at 2.17 and 3 at 2.21 Å)", "Te": "6 O (3 at 1.94 and 3 at 1.96 Å) [TeO₆ octahedron, angles 83 to 100°]", "O1": "1 Te at 1.96 Å, 1 Pb at 2.17 Å (Te–O–Pb 102°) and 2 K at 2.60 and 2.85 Å", "O2": "1 Te at 1.94 Å, 1 Pb at 2.21 Å (Te–O–Pb 102°) and 2 K at 2.61 and 2.90 Å"}, "shortest_distances_of_other_pairs_Å": {"K–K": 3.35, "K–Pb": 3.53}, "lowest_mixture_of_other_formulas": [{"formula": "K2TeO4", "space_group": "C2/c", "share_of_atoms": 0.7, "formation_energy_eV_per_atom": -1.558, "structure_is_from": "our own calculations"}, {"formula": "PbO2", "space_group": "P4_2/mnm", "share_of_atoms": 0.3, "formation_energy_eV_per_atom": -0.964, "structure_is_from": "the Materials Project"}], "energy_above_that_mixture_meV_per_atom": -32}, "notes_on_the_results": {"notes": ["Through its 6 O, Pb shares edges with 3 Te. Through its 6 O, Te shares edges with 3 Pb. That count leaves out K.", "The relaxed crystal is itself among the listed phases, one built by analogy with a form of K₂GeTeO₆.", "No moments survive from a start with parallel spins.", "The band gap is indirect, from a point near k = (0.3, 0.27, 0.58) to Γ. The least direct gap lies at Γ. Here k is in the reciprocal axes of the conventional cell."]}, "run_times": {"relaxation_and_ground_state": ["The learned potential PET-MAD, first guess at the structure, which DFT may not use (10 atoms): 15 s on 4 vCPUs (AMD EPYC).", "r²SCAN single point, 3 runs (10 atoms): from 5 s (50 k-points) to 43 s (245 k-points) on 4 vCPUs (Intel Xeon), summing to 86 s.", "r²SCAN relaxation (10 atoms, 4×4×4 k-mesh, 5 steps): 16 s on 4 vCPUs (Intel Xeon).", "r²SCAN single point with band energies, 2 runs (10 atoms, 4×4×4 k-mesh): 15 s (bands at 71 k-points) and 18 s (bands at 18 k-points) on 4 vCPUs (Intel Xeon).", "r²SCAN+SOC single point with band energies (10 atoms, 50 k-points, bands at 10 k-points): 12 s on 16 vCPUs (Intel Xeon).", "Together these used 13 vCPU-minutes."]}}